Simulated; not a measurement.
{"formula": "Fe3Al", "space_group": "Immm", "property": "Bader charges", "method": {"name": "r²SCAN, with Bader's analysis of the density", "program": "our DFT code", "known_error": "In our tests on over 100 crystals, our DFT code's and VASP's mean charges of an element differed by 0.01 e in the median, and by about 0.3 e at most, in perchlorates, where our DFT code's match a calculation with all the electrons."}, "notes": ["Sites are numbered by element in the order of the structure's list, and are given only where an element's atoms differ by 0.05 e or more.", "A Bader charge is not an oxidation state: in a salt it's usually smaller, and in an alloy it also counts how the atoms share the space.", "Our own script averages the atoms' charges, and gives any maximum of the density on a bond between two like atoms of a non-metal or metalloid to those atoms.", "Electrons between the atoms, as in an electride, count as an atom's unless the density has a maximum there.", "The remaining notes are on the crystal's structure and ground state.", "r²SCAN puts the magnetic metals Cr, Fe and Co too low in energy beside many of their compounds, so one that has been made can seem unstable, most of all where that element is among its competing phases.", "r²SCAN can give a metal moments that are too large, or that the real one lacks, and can choose the wrong order."], "caution": "The crystal's structure or ground state is in some doubt; see the notes after the results.", "structure": {"cell": {"a": 3.018, "b": 4.052, "c": 7.977}, "sites": [["Fe", "2a", 0, 0, 0], ["Fe", "4j", 0.5, 0, 0.2405], ["Al", "2c", 0.5, 0.5, 0]], "relaxed_in": "r²SCAN", "starting_structure": "a calculated one from the Alexandria database"}, "values": {"mean_charges_e": {"Fe": -0.44, "Al": 1.31}, "charges_of_unlike_sites_e": {"Fe1": -0.67, "Fe2": -0.32}, "mean_basin_volumes_Å3": {"Fe": 13.6, "Al": 8.0}}, "ground_state": {"method": "r²SCAN", "program": "our DFT code", "energy_above_hull_meV_per_atom": 19, "magnetic_order": "ferromagnetic"}, "notes_on_the_results": {"notes": ["The remaining notes are on the crystal's structure and ground state.", "The crystal lies 19 meV per atom above another structure of this formula, one from our own calculations in space group R-3m."]}, "run_times": {"this_property": ["Our DFT code, r²SCAN single point with Bader charges (4 atoms, 4,320 k-points, spin-polarised): 39 s on 16 vCPUs (AMD EPYC)."]}}